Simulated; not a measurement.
{"formula": "CsKSn2Bi2", "space_group": "P3m1", "property": "electric field gradients and quadrupole couplings", "method": {"name": "r²SCAN+rVV10", "program": "dft", "known_error": "In our tests on 74 crystals, 83 quadrupole couplings of various elements lay typically 10% from the measured ones, and within 25% four times in five, though small ones can be far off."}, "notes": ["The gradients are for atoms at rest. Vzz is the tensor's principal value of largest size. A coupling is the size of eQVzz/h, for the isotope's tabulated quadrupole moment Q (Stone, IAEA, INDC(NDS)-0833, 2021, and for Bi arXiv:2503.19488). A site's number counts its element's sites in the structure's order. The gradients are calculated with harder PAW data than usual, which can change the gradients at elements other than Bi by about a tenth.", "Spin–orbit coupling is left out, which can move the gradients at and beside Sn and Bi. In our tests it moved some heavy elements' by next to nothing, and Bi's in Bi₂Se₃ by over half.", "The remaining notes are on the crystal's structure and ground state.", "The ground state's two gaps alone don't show whether spin–orbit coupling has inverted the bands.", "Without spin–orbit coupling, the gap in r²SCAN+rVV10 of a compound of Pb, Bi or Po can be far wider than the real one, as it is in PbTe and Bi₂Te₃."], "structure": {"cell": {"a": 4.535, "c": 13.541}, "sites": [["Cs", "1a", 0, 0, 0], ["K", "1b", "1/3", "2/3", 0.4995], ["Sn", "1c", "2/3", "1/3", 0.3143], ["Sn", "1c", "2/3", "1/3", 0.7878], ["Bi", "1a", 0, 0, 0.6805], ["Bi", "1b", "1/3", "2/3", 0.2071]], "relaxed_in": "r²SCAN+rVV10", "starting_structure": "a calculated one from the Open Quantum Materials Database"}, "values": {"sites": {"Cs": {"Vzz_1e21_V_per_m2": -7.88, "asymmetry": 0.0, "isotope": "133Cs", "quadrupole_coupling_size_MHz": 0.653, "highest_NQR_line_MHz": 0.14}, "K": {"Vzz_1e21_V_per_m2": -0.5, "asymmetry": 0.0, "isotope": "39K", "quadrupole_coupling_size_MHz": 0.725, "highest_NQR_line_MHz": 0.362}, "Sn1": {"Vzz_1e21_V_per_m2": -13.2, "asymmetry": 0.0}, "Sn2": {"Vzz_1e21_V_per_m2": -13.8, "asymmetry": 0.0}, "Bi1": {"Vzz_1e21_V_per_m2": -25.8, "asymmetry": 0.0, "Vzz_axis": "along c", "isotope": "209Bi", "quadrupole_coupling_size_MHz": 263, "highest_NQR_line_MHz": 43.8}, "Bi2": {"Vzz_1e21_V_per_m2": -28.1, "asymmetry": 0.0, "Vzz_axis": "along c", "isotope": "209Bi", "quadrupole_coupling_size_MHz": 287, "highest_NQR_line_MHz": 47.8}}}, "ground_state": {"method": "r²SCAN+rVV10", "program": "dft", "energy_above_hull_meV_per_atom": 7, "magnetic_order": "none"}, "notes_on_the_results": {"notes": ["By Löwdin's projections, Bi1's p orbital along the axis of Vzz holds 1.31 electrons, and the two across it 1.12 each on average; Bi2's p orbital along the axis of Vzz holds 1.23 electrons, and the two across it 1.07 each on average. These counts move charge from anions to cations, so they compare only between sites with like neighbours, and to about 0.03 electron. In our tests an imbalance of under 0.2 electron followed the gradient poorly."]}, "run_times": {"this_property": ["r²SCAN+rVV10 single point with electric field gradients (6 atoms, 192 k-points, 800 eV cutoff): 1.7 min on 4 vCPUs (Intel Xeon).", "r²SCAN+rVV10 single point (6 atoms, 192 k-points): 30 s on 4 vCPUs (Intel Xeon).", "Together these used 8.9 vCPU-minutes."]}}